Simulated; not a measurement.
{"formula": "CsMnInCl4", "space_group": "P2_1/m", "property": "magnetic ground state among collinear orders", "method": {"name": "r²SCAN+U+rVV10 (U = 1.7 eV on Mn)", "program": "dft", "known_error": "On oxides and halides with a U in our tests, it told rightly whether a magnet has a net moment or is an antiferromagnet in 158 of 184, missed measured ordered moments by 0.3 μB on average, and gave an order to 10 of 11 that really have none. Its competing phases and elements may have used any of our builds. Put on one zero, their energies agreed within 0.13 meV per atom in nine of ten, but about one magnetic run in fifty ended in another state."}, "notes": ["The moments are spins alone, and a site's is that within a sphere whose radius is about 0.4 of its atom's shortest bond.", "A label such as Cl1 counts that element's sites, in the structure's order.", "In our tests on five chlorides and bromides, the gap in r²SCAN with a U was up to 1.5 eV too narrow."], "caution": "Some of these results are doubtful; see the notes after them.", "values": {"magnetic_order": "antiferromagnetic", "kind_of_order_is_decided_in_this_method": true, "net_moment_μB_per_formula_unit": 0.0, "site_moments_μB": {"Mn": [4.29, -4.29], "Cl1": [0.03, -0.03], "Cl2": [0.04, -0.04], "Cl3": [0.03, -0.03]}, "list_of_orders": [{"order": "the ground state's order (spins opposed in all of the Mn–Mn pairs at 5.63 Å, none at 6.30 Å and all at 6.64 Å)", "energy_meV_per_magnetic_atom": -1.0}, {"order": "spins opposed in half of the Mn–Mn pairs at 5.63 Å, none at 6.30 Å and half at 6.64 Å", "energy_meV_per_magnetic_atom": -0.9}, {"order": "spins opposed in all of the Mn–Mn pairs at 5.63 Å, none at 6.30 Å and none at 6.64 Å", "energy_meV_per_magnetic_atom": -0.8}, {"order": "spins opposed in half of the Mn–Mn pairs at 5.63 Å, all at 6.30 Å and half at 6.64 Å", "energy_meV_per_magnetic_atom": -0.8}, {"order": "parallel spins", "energy_meV_per_magnetic_atom": 0}]}, "structure": {"cell": {"a": 6.304, "b": 7.202, "c": 9.584, "beta": 101.15}, "sites": [["Cs", "2e", 0.2404, 0.25, 0.0909], ["Mn", "2e", 0.3995, 0.25, 0.7034], ["In", "2e", 0.847, 0.25, 0.4793], ["Cl", "2e", 0.3755, 0.25, 0.4524], ["Cl", "2e", 0.7447, 0.25, 0.8452], ["Cl", "4f", 0.2269, 0.5168, 0.773]], "relaxed_in": "r²SCAN+U+rVV10 (U = 1.7 eV on Mn)", "starting_structure": "a calculated one from the Alexandria database"}, "ground_state": {"method": "r²SCAN+U+rVV10", "program": "dft", "energy_above_hull_meV_per_atom": 65}, "notes_on_the_results": {"notes": ["By their coarse meshes of k-points, the list's energies can be several meV off.", "Spins are opposed in all of the Mn–Mn pairs at 5.63 Å and in none at 6.30 Å. The spins form alternating (001) layers, 3.8 to 5.6 Å apart.", "This is the lowest state found from 15 collinear starts. The list's distances and energies, per Mn, are from rougher runs with fewer k-points, on the structure relaxed from parallel spins. With the full k-points, and relaxed only where that promised a gain, this state lies 1.0 meV per Mn below parallel spins. Relaxing this order promised next to no gain, so its structure is the one to which the parallel start relaxed. The list leaves out further states, from −0.6 up."]}}